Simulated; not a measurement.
{"formula": "RhB", "space_group": "P6_3/mmc", "property": "Raman spectrum", "method": {"name": "harmonic modes at Γ, from force constants by perturbation theory in r²SCAN", "program": "The DFT code, with our own scripts for the modes and their symmetries", "known_error": "In our tests on 8 metals, half of 23 measured Raman lines were met within 2.1%, but three were 13 to 15% off."}, "notes": ["The lines' areas aren't calculated.", "The k-points can move a metal's low modes far: in our tests a denser mesh raised one by half in one metal, and made a large imaginary one real in another."], "caution": "Some of these results are doubtful; see the notes after them.", "structure": {"cell": {"a": 3.361, "c": 4.129}, "sites": [["Rh", "2c", "1/3", "2/3", 0.25], ["B", "2a", 0, 0, 0]], "relaxed_in": "r²SCAN", "starting_structure": "a calculated one from the Materials Project"}, "values": {"lines_allowed_by_symmetry": 1, "strongest_line_cm-1": 211, "strongest_line_percent_of_area": null, "strongest_line_efficiency_1e-9_per_cm_per_sr": null, "total_efficiency_1e-9_per_cm_per_sr": null, "lines": [{"frequency_cm-1": 211, "symmetry": "E2g", "kinetic_energy_and_motion": "Rh 100%"}], "optical_modes_by_where_symmetry_allows_them": {"Raman": "E2g", "infrared": "A2u + E1u", "neither Raman nor infrared": "B1g + B2u + E2u"}}, "ground_state": {"method": "r²SCAN", "program": "dft", "energy_above_hull_meV_per_atom": 0, "magnetic_order": "none"}, "notes_on_the_results": {"notes": ["In r²SCAN the crystal has no gap, so any laser would be in resonance.", "A separate calculation of its harmonic spectrum, by frozen waves, found no imaginary mode at its own wavevectors.", "The remaining notes are on the crystal's structure and ground state.", "Learned potentials relaxed some other structures of this formula and put them higher, and DFT didn't calculate them, so one may still be lower."]}, "run_times": {"this_property": ["r²SCAN DFPT Γ-point phonons with their ground state (4 atoms, 5,808 k-points): 2.5 min on 16 vCPUs (AMD EPYC)."]}}